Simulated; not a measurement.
{"formula": "FeCo3Si4", "space_group": "R3", "property": "surface energy and work function", "of": {"face": "(1 1 -2 0)", "terminations": ["Si, with FeSi at 0.57 Å beneath it as cut", "Si, with CoSi at 0.57 Å beneath it as cut"]}, "method": {"name": "r²SCAN on a slab", "program": "dft"}, "notes": ["The cut breaks 29.1 Co–Si (2.28 to 2.46 Å), 7.3 Co–Co (2.65 to 2.66 Å), 7.3 Fe–Co (2.70 to 2.74 Å) and 7.3 Fe–Si (2.31 to 2.44 Å) bonds per nm², for the two new faces together.", "The slab's two sides differ, so its energy and stress are their means, and any pair of numbers is in the order of the terminations.", "The slab is bare and stoichiometric. A learned potential (PET-OMat) chose its cut and starting positions, from which r²SCAN relaxed it, with its middle held.", "The remaining notes are on the crystal's structure and ground state.", "r²SCAN puts the magnetic metals Cr, Fe and Co too low in energy beside many of their compounds, so one that has been made can seem unstable, most of all where that element is among its competing phases.", "r²SCAN can give a metal moments that are too large, or that the real one lacks, and can choose the wrong order."], "caution": "Some of these results are doubtful; see the notes after them.", "structure": {"cell": {"a": 6.225, "c": 7.638}, "sites": [["Fe", "3a", 0, 0, 0], ["Co", "9b", 0.0226, 0.7658, 0.4782], ["Si", "3a", 0, 0, 0.7033], ["Si", "9b", 0.1068, 0.3958, 0.9095]], "relaxed_in": "r²SCAN", "starting_structure": "a calculated one from the Open Quantum Materials Database", "slab": {"atoms": 128, "thickness_A": 12.4, "surface_cell": {"a": 10.8, "b": 10.78, "gamma": 70.6}}}, "values": {"mean_surface_energy_J_per_m2": null, "work_function_eV": null}, "ground_state": {"method": "r²SCAN", "program": "dft", "energy_above_hull_meV_per_atom": 10, "magnetic_order": "antiferromagnetic"}, "notes_on_the_results": {"notes": ["The slab, or the cell that it's set against, may not have kept the crystal's state of spins and orbitals. So its figures are unreliable, and none is given as a value.", "The remaining notes are on the crystal's structure and ground state.", "In its magnetic order, a distortion shifts atoms by up to 0.02 Å, which is averaged out in the structure that is given."], "on_the_method": {"known_error": "None applies, since it gives no value."}}, "run_times": {"this_property": ["The learned potential PET-OMat, first guess at the structure, which DFT may not use (32 atoms): 10 s on 4 vCPUs (AMD EPYC).", "The learned potential PET-OMat, screening and relaxations of candidate slabs, 6 runs: from 7 s (at most 96 atoms) to 1.7 min (at most 96 atoms, 3 faces) on 16 vCPUs, summing to 5.8 min.", "r²SCAN relaxation in a fixed cell, 4 runs (spin-polarised, cell with vacuum): from 8.1 min (96 atoms, 18 k-points, 5 steps) to 21 min (128 atoms, 18 k-points, 9 steps) on 16 vCPUs (AMD EPYC), summing to 60 min.", "r²SCAN single point, 7 runs (spin-polarised): from 5.9 min (32 atoms, 675 k-points) to 24 min (128 atoms, 36 k-points, cell with vacuum) on 16 vCPUs (AMD EPYC), summing to 88 min.", "Together these used 41 vCPU-hours.", "These runs were for 4 cuts of its faces together."]}}